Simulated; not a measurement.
{"formula": "La4GeAs2Se", "space_group": "P2/m", "property": "relaxed structure and formation energy", "method": {"name": "r²SCAN+rVV10", "program": "dft"}, "notes": ["A learned potential took the relaxation's first steps, and DFT finished it. No distortion of lower symmetry was looked for, except any that an order of spins or orbitals brings, so the crystal may be unstable against one.", "The hull is built from a list of measured and predicted phases of these elements, in the same method. Most of those were relaxed by a learned potential and then loosely by DFT, which in a few left the potential's cell as it was.", "The states at the Fermi level are averaged over about 0.1 eV.", "A label such as La1 counts that element's sites, in the structure's order.", "Our list of phases has no other structure of this formula, so none was compared."], "structure": {"cell": {"a": 7.568, "b": 4.355, "c": 7.571, "beta": 109.26}, "sites": [["La", "2m", 0.2427, 0, 0.745], ["La", "2n", 0.2482, 0.5, 0.2519], ["Ge", "1a", 0, 0, 0], ["As", "1f", 0, 0.5, 0.5], ["As", "1g", 0.5, 0, 0.5], ["Se", "1e", 0.5, 0.5, 0]], "relaxed_in": "r²SCAN+rVV10", "before_relaxation": {"source": "a calculated one from the Alexandria database", "space_group": "P2/m", "cell": {"a": 7.589, "b": 4.368, "c": 7.592, "beta": 109.31}, "sites": [["La", "2m", 0.2434, 0, 0.7449], ["La", "2n", 0.2487, 0.5, 0.2524], ["Ge", "1a", 0, 0, 0], ["As", "1f", 0, 0.5, 0.5], ["As", "1g", 0.5, 0, 0.5], ["Se", "1e", 0.5, 0.5, 0]]}}, "values": {"formation_energy_eV_per_atom": -1.759, "energy_above_hull_meV_per_atom": 14, "cohesive_energy_eV_per_atom": 5.48, "band_gap_eV": 0.0, "states_at_fermi_level_per_eV_per_atom": 0.13, "unenhanced_sommerfeld_coefficient_mJ_per_K2_per_mol_of_atoms": 0.31, "density_g_per_cm3": 6.04, "volume_Å3_per_atom": 29.44, "magnetic_order": "none", "dimensions_of_bonding": 3, "is_polar": false, "nearest_neighbours_Å": {"La–As": 3.05, "La–Ge": 3.07, "La–Se": 3.11}, "neighbours": {"La1": "3 As (2 at 3.05 and 1 at 3.10 Å), 1 Ge at 3.07 Å and 2 Se at 3.13 Å", "La2": "3 As (1 at 3.06 and 2 at 3.09 Å), 2 Ge at 3.09 Å and 1 Se at 3.11 Å [LaAs₃Se, with angles of 90 and 180°]", "Ge": "6 La (2 at 3.07 and 4 at 3.09 Å) [octahedron]", "As1": "6 La (4 at 3.05 and 2 at 3.06 Å)", "As2": "6 La (4 at 3.09 and 2 at 3.10 Å)", "Se": "6 La (2 at 3.11 and 4 at 3.13 Å)"}, "lowest_mixture_of_other_formulas": [{"formula": "La6As5Se", "space_group": "C2/m", "share_of_atoms": 0.6, "formation_energy_eV_per_atom": -1.95, "structure_is_from": "Alexandria"}, {"formula": "La3GeSe2", "space_group": "Immm", "share_of_atoms": 0.225, "formation_energy_eV_per_atom": -1.928, "structure_is_from": "OQMD"}, {"formula": "LaGe", "space_group": "Cmcm", "share_of_atoms": 0.175, "formation_energy_eV_per_atom": -0.961, "structure_is_from": "the Materials Project"}], "energy_above_that_mixture_meV_per_atom": 14}, "notes_on_the_results": {"notes": ["Through its 3 As and 2 Se, La1 shares edges with 8 La, and corners with 9 La (La–As/Se–La 90 to 180°). Through its 3 As and 1 Se, La2 shares edges with 5 La, and corners with 10 La (La–As/Se–La 90 to 180°). That count leaves out Ge.", "The formation energy is relative to double hcp La, diamond Ge, grey As and trigonal Se.", "No lower state came from starting with parallel or opposed spins.", "It has no gap, as the valence and conduction bands overlap, by at least 0.55 eV."], "on_the_method": {"known_error": "On compounds with a large volume per atom in our tests, it missed measured formation enthalpies by 0.06 eV per atom and volumes by 1.7% on average. Its competing phases and elements may have used any of our builds. Put on one zero, their energies agreed within 0.13 meV per atom in nine of ten, but about one magnetic run in fifty ended in another state."}}, "run_times": {"relaxation_and_ground_state": ["The learned potential PET-MAD, first guess at the structure, which DFT may not use (8 atoms): 16 s on 4 vCPUs (AMD EPYC).", "r²SCAN+rVV10 single point, 2 runs (8 atoms): 14 s (48 k-points, spin-polarised) and 15 s (128 k-points, light settings) on 4 vCPUs (AMD EPYC).", "r²SCAN+rVV10 single point, 8 runs: from 10 s (8 atoms, 128 k-points, spin-polarised, light settings) to 14 s (16 atoms, 64 k-points, spin-polarised, light settings) on 16 vCPUs (AMD EPYC), summing to 1.7 min.", "r²SCAN+rVV10 relaxation (8 atoms, 150 k-points, 5 steps): 13 s on 16 vCPUs (AMD EPYC).", "r²SCAN+rVV10 single point with band energies, 3 runs (8 atoms, 210 k-points): from 9 s (bands at 19 k-points) to 17 s (bands at 269 k-points) on 16 vCPUs (AMD EPYC), summing to 36 s.", "Together these used 43 vCPU-minutes."]}}